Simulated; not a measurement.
{"title": "Diffusion of Zn through CuAl₂, by Al vacancies", "series": ["Guests in CuAl₂, on the Al site", "Zn in intermetallic compounds, on a host atom's site"], "method": "Plane-wave PAW DFT in our DFT code, in a neutral periodic cell of the ideal crystal, of fixed size, at 0 K, with no zero-point energy or spin–orbit coupling. The learned potential PET-MAD-S 1.6 proposed starting structures, and gives none of the values. r²SCAN relaxed them with quicker settings: a 2×2×2 k-mesh, a smearing of 0.2 eV, coarser grids, larger cores for a host's late metals, and plane waves that fade out around 390 eV. r²SCAN's energies are single points at those structures, on a 6×6×5 mesh (interpolated from a coarser one) with that cutoff at 450 eV and a search for lower electronic and magnetic states, and are extrapolated from a smearing of 0.1 eV to none. PBEsol, RPBE and optB86b-vdW gave single points on the coarse mesh, with spin only where r²SCAN has moments and with those structures stretched to each one's own lattice, and take r²SCAN's correction for the mesh.", "search": "The potential found 17 forms and tried 75 paths between them. r²SCAN then made 15 relaxations, screened the saddles that could matter by single points, and made 15 climbing-image elastic bands, from bent starts. No saddle's vibrations were calculated. The search allows one vacancy, within 5.6 Å of the guest, and at most one host atom on a wrong site, so it leaves out clusters of vacancies. This is diffusion through the perfect lattice, while in a real film grain boundaries are often much faster.", "definitions": "The migration barrier is the highest saddle of the lowest path found on which the guest can travel without end, over the defect's lowest form. The pair has to travel as a whole, so the vacancy must also get round the guest, or leave it and come back. A binding energy is positive where the two attract. The activation energies are the highest saddle over the lone guest on its site, with and without the cost of making the vacancy, and hold at low temperature while few guests are paired. But where a vacancy costs less than the binding energy, most guests on these sites are paired in equilibrium, so the one with equilibrium vacancies counts from the pair, and equals the migration barrier. Clusters aren't allowed for. A guest that prefers another sort of site has to pay that difference too. A removed host atom goes to a reservoir at either of two limits. Each is where the host meets that pure element (face-centred cubic Cu; face-centred cubic Al) or, if that comes first, where the other element's vacancies cost nothing. Each method has its own limits, which are named as in r²SCAN. These are outer bounds, which ignore antisites, the host's other compounds and any that the guest would form. A relaxation volume is by how much the defect would swell the crystal at a fixed shape (which the bulk modulus also assumes), and directions are on the conventional cell's three axes.", "known_errors": "Against measurements, the main method's activation energies with equilibrium vacancies, taken at a pure element's chemical potential or midway between the two and not at these records' narrower limits, were 51% off on average (2.25 eV, and at worst 101% too high, for Mo in MoSi₂) for 10 cases in TiC, ZrC, NbC, NiAl, MoSi₂, TiSi₂, CoSi₂ and TiN, and 9 were too high. That misses our mark for the values. The other functionals erred alike. The cell's size and the search's limits explain a part. The rest, which wasn't tested, is probably that real samples are off stoichiometry, and diffuse by clusters of defects or along boundaries. So diffusion in a real film may be many decades faster. The barrier wasn't checked apart from the other terms. In tests, a final mesh 1.6 times as dense moved 9 barriers by 0.01 eV on average (0.4% of their size, and 0.03 eV at most), and 21 vacancies' formation energies by 0.03 eV on average (1.4% of their size, and 0.13 eV at most). Cells of twice the size moved 14 barriers by 0.09 eV on average (3.0% of their size, and 0.39 eV at most), and 12 vacancies' formation energies by 0.07 eV on average (2.3% of their size, and 0.29 eV at most). VASP in our DFT code's place moved 7 barriers by 0.01 eV on average (0.3% of their size, and 0.02 eV at most), and 4 vacancies' formation energies by 0.01 eV on average (0.3% of their size, and 0.02 eV at most). The search can miss a lower path or form. Of 53 routes that a test searched again, twice as hard and with other potentials, 4 ended with a saddle or a resting form over 0.1 eV lower, and 2 with one that much higher, by up to 23% of the barrier. Binding energies are less sure in proportion. The denser mesh moved 7 of them by 0.03 eV on average (9% of their size, and 0.06 eV at most), and the larger cells moved 10 by 0.04 eV (10%, and 0.14 eV at most).", "host": {"name": "CuAl₂", "structure": "the θ phase", "space_group": "I4/mcm (140)", "r²SCAN lattice constants, Å": [6.001, 6.001, 4.801], "r²SCAN bulk modulus, GPa": 114, "supercell": "96 sites, at least 12 Å from their images", "formation energy, eV per atom": {"r²SCAN": -0.16, "PBEsol": -0.17, "RPBE": -0.15, "optB86b-vdW": -0.16}, "r²SCAN mean Bader charges, e": {"Cu": -2.1, "Al": 1.06}, "r²SCAN chemical potentials, in eV from the pure elements'": {"Cu-rich": {"Cu": 0.0, "Al": -0.24}, "Al-rich": {"Cu": -0.48, "Al": 0.0}}}, "values": {"migration barrier, eV": {"r²SCAN": 0.7, "PBEsol": 0.67, "RPBE": 0.67, "optB86b-vdW": 0.65}, "vacancy's formation energy, eV": {"against pure Al": {"r²SCAN": 1.33, "PBEsol": 1.5, "RPBE": 1.3, "optB86b-vdW": 1.4}, "Cu-rich": {"r²SCAN": 1.09, "PBEsol": 1.24, "RPBE": 1.07, "optB86b-vdW": 1.16}, "Al-rich": {"r²SCAN": 1.33, "PBEsol": 1.5, "RPBE": 1.3, "optB86b-vdW": 1.4}}, "activation energy with equilibrium vacancies, eV": {"Cu-rich": {"r²SCAN": 1.63, "PBEsol": 1.78, "RPBE": 1.56, "optB86b-vdW": 1.65}, "Al-rich": {"r²SCAN": 1.87, "PBEsol": 2.04, "RPBE": 1.78, "optB86b-vdW": 1.89}}, "binding energy of the lowest pair, eV": {"r²SCAN": 0.16, "PBEsol": 0.13, "RPBE": 0.19, "optB86b-vdW": 0.16}, "activation energy at a fixed concentration of vacancies, eV": {"r²SCAN": 0.54, "PBEsol": 0.54, "RPBE": 0.48, "optB86b-vdW": 0.5}, "r²SCAN binding energy of a pair 5.51 Å apart, partly with the quicker settings, eV": 0.02, "the path's highest hop that moves the guest": {"in which": "the guest moves 2.52 Å", "its top over the lowest pair, eV": {"r²SCAN": 0.44, "PBEsol": 0.49, "RPBE": 0.48, "optB86b-vdW": 0.47}}, "directions": "That barrier is for travel within the (1 1 0) plane or any equivalent. A vacancy that goes further than 5.6 Å from the guest wasn't tried, and might open more directions at that barrier.", "migration barrier in all three dimensions (an upper bound), eV": {"r²SCAN": 0.92, "PBEsol": 0.9, "RPBE": 0.89, "optB86b-vdW": 0.84}, "agreement": "r²SCAN, PBEsol, RPBE and optB86b-vdW put the migration barrier from 0.65 to 0.70 eV, a spread of 7% of r²SCAN's value."}, "rates": {"about": "Each is log₁₀ of a rate in s⁻¹, as ν exp(−E/kT) with that functional's energy. ν is 3.8 THz, the frequency in a sine-shaped well of the limiting hop's r²SCAN height, length and mass. That leaves out the entropy and the number of equivalent hops, which can add two or more decades, and an error of 0.1 eV is 0.75 decades at 400 °C.", "one pair's passages over the highest saddle": {"100 °C": {"r²SCAN": 3.1, "PBEsol": 3.5, "RPBE": 3.5, "optB86b-vdW": 3.8}, "400 °C": {"r²SCAN": 7.3, "PBEsol": 7.6, "RPBE": 7.5, "optB86b-vdW": 7.7}, "800 °C": {"r²SCAN": 9.3, "PBEsol": 9.4, "RPBE": 9.4, "optB86b-vdW": 9.5}}}, "the lowest form, in r²SCAN": {"form": "The guest is on a site of Al, 0.09 Å from its centre. Empty site: Al (2.8 Å from the guest).", "guest's nearest atoms' distances, Å": {"Cu": [2.53, 2.53, 2.53, 2.53], "Al": [2.81, 2.81, 3.1, 3.1, 3.1, 3.1, 3.11, 3.11, 3.25, 3.25]}, "guest's Bader charge, e": 0.13, "guest's Bader volume, Å³": 15.6, "guest's moment, μB": 0.0, "relaxation volume, Å³": -3.4, "atoms around the guest (x y z from it, Å)": "Cu -1.03 -1.98 1.20; Cu 1.98 1.03 -1.20; Cu 1.98 1.03 1.20; Cu -1.03 -1.98 -1.20; Al 1.02 -1.02 2.41; Al 1.02 -1.02 -2.41; Al -1.97 0.08 -2.40; Al -0.08 1.97 -2.40; Al -0.08 1.97 2.40; Al -1.97 0.08 2.40; Al 2.93 -1.03 0.00; Al 1.03 -2.93 0.00; Al 1.03 3.08 0.00; Al -3.08 -1.03 0.00"}, "the highest saddle, in r²SCAN": {"on a hop in which": "an atom of Al moves 2.59 Å", "that atom's nearest atoms' distances, Å": {"Cu": [2.33, 2.33], "Al": [2.78, 2.78, 2.78, 2.79]}, "guest's nearest atoms' distances, Å": {"Cu": [2.56, 2.56, 2.58, 2.58], "Al": [2.78, 2.83, 2.84, 3.03, 3.03, 3.07, 3.07, 3.19, 3.19, 3.22, 3.22]}, "guest's Bader charge, e": -0.02, "guest's Bader volume, Å³": 15.1, "guest's moment, μB": 0.0, "relaxation volume, Å³": -1.4, "atoms around the guest (x y z from it, Å)": "Cu 2.05 0.96 1.20; Cu -0.97 -2.05 1.20; Cu 2.07 0.96 -1.20; Cu -0.96 -2.07 -1.20; Al -1.96 1.96 0.09; Al 1.09 -1.09 2.37; Al 1.10 -1.10 -2.37; Al 0.01 1.88 -2.37; Al -1.88 -0.01 -2.37; Al -1.92 -0.01 2.39; Al 0.01 1.92 2.40; Al 3.00 -1.10 -0.02; Al 1.10 -3.00 -0.02; Al 1.12 3.02 -0.01; Al -3.02 -1.12 -0.01"}, "path": {"about": "Energies here are r²SCAN's with the quicker settings, over form A, which is the lowest with the final ones. These hops can be repeated without end, and each round advances the guest by 2.4 Å along [0 0 1] on average.", "forms": {"A": {"energy, eV": 0.0, "form": "The guest is on a site of Al, 0.09 Å from its centre. Empty site: Al (2.8 Å from the guest)."}, "B": {"energy, eV": 0.14, "form": "The guest is on a site of Al, 0.03 Å from its centre. Empty site: Al (4.9 Å from the guest)."}, "C": {"energy, eV": 0.13, "form": "The guest is on a site of Al, 0.02 Å from its centre. Empty site: Al (5.5 Å from the guest)."}, "D": {"energy, eV": 0.13, "form": "The guest is on a site of Al, 0.03 Å from its centre. Empty site: Al (4.8 Å from the guest)."}, "E": {"energy, eV": 0.11, "form": "The guest is on a site of Al, 0.17 Å from its centre. Empty site: Al (2.7 Å from the guest)."}}, "hops": [{"from": "A", "to": "B", "in which": "an atom of Al moves 2.56 Å", "top, eV": 0.56}, {"from": "B", "to": "C", "in which": "an atom of Al moves 2.59 Å", "top, eV": 0.68}, {"from": "C", "to": "D", "in which": "an atom of Al moves 2.74 Å", "top, eV": 0.7}, {"from": "D", "to": "E", "in which": "an atom of Al moves 2.58 Å", "top, eV": 0.65}, {"from": "E", "to": "E", "in which": "the guest moves 2.52 Å", "top, eV": 0.43}, {"from": "E", "to": "D", "in which": "an atom of Al moves 2.58 Å", "top, eV": 0.65}, {"from": "D", "to": "C", "in which": "an atom of Al moves 2.74 Å", "top, eV": 0.7}, {"from": "C", "to": "B", "in which": "an atom of Al moves 2.59 Å", "top, eV": 0.68}, {"from": "B", "to": "A", "in which": "an atom of Al moves 2.56 Å", "top, eV": 0.56}]}, "run_times": ["r²SCAN relaxation of the perfect supercell, in our DFT code (96 atoms): 31 s on 16 vCPUs (AMD EPYC).", "r²SCAN single points at the full cutoff, on the fine mesh with a search for lower electronic states, and on the coarse mesh, in our DFT code, 12 runs (95 to 96 atoms): 381 to 2,982 s each on 16 vCPUs (AMD EPYC, Intel Xeon, Intel Xeon 6975P-C).", "single points in PBEsol, RPBE, optB86b-vdW, in our DFT code, 4 runs (95 to 96 atoms): 53 to 792 s each on 8 vCPUs (AMD EPYC, Intel Xeon).", "relaxations of a reference crystal or molecule in each functional, in our DFT code, 8 runs (1 to 6 atoms): 5 to 119 s each on 8 vCPUs (AMD EPYC).", "a search for forms and paths with the learned potential PET-MAD-S 1.6, which only proposes structures (95 atoms): 466 s on 8 vCPUs (AMD EPYC).", "a stretch of the search for the lowest path, which is many r²SCAN relaxations and elastic bands, in our DFT code (95 atoms): 1,131 s on 16 vCPUs (AMD EPYC).", "a search for single sites' forms with the learned potential PET-MAD-S 1.6, which only proposes structures, 2 runs (95 to 96 atoms): 38 to 171 s each on 4 vCPUs (AMD EPYC, Intel Xeon).", "r²SCAN relaxations of one site, in our DFT code, 2 runs (95 to 96 atoms): 22 to 47 s each on 8 vCPUs (AMD EPYC)."]}